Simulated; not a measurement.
{"formula": "Cu2TiSn", "space_group": "P6_3/mmc", "property": "plasma frequency and Fermi velocity", "method": {"name": "r²SCAN", "program": "The DFT code and BoltzTraP2 26.3.1", "known_error": "In our tests on 28 metals, its plasma frequencies missed the measured ones by 13% in the median and were mostly too high, most of all in the magnets Fe and FeSn, at 1.7 and 2.6 times the measured."}, "notes": ["BoltzTraP2 interpolated the bands from 364 irreducible k-points. The sums over the Fermi surface are at 300 K, without spin–orbit coupling. The plasma frequency is Drude's, unscreened. All electrons are taken to have one mean free path λ, which isn't calculated. Correlations that make electrons heavier are left out."], "values": {"plasma_frequency_eV": 1.96, "rms_fermi_velocity_1e5_m_per_s": 2.7, "resistivity_times_mean_free_path_1e-16_ohm_m2": 37.3, "lowest_plasma_frequency_eV": 1.86, "highest_plasma_frequency_eV": 2.13, "resistivity_times_mean_free_path_along_best_axis_1e-16_ohm_m2": 30.8, "resistivity_times_mean_free_path_along_worst_axis_1e-16_ohm_m2": 41.7}, "structure": {"cell": {"a": 4.228, "c": 8.053}, "sites": [["Cu", "4f", "1/3", "2/3", 0.6018], ["Ti", "2c", "1/3", "2/3", 0.25], ["Sn", "2a", 0, 0, 0]], "relaxed_in": "r²SCAN", "starting_structure": "a calculated one from the Alexandria database"}, "ground_state": {"method": "r²SCAN", "program": "dft", "energy_above_hull_meV_per_atom": 69, "magnetic_order": "none"}, "notes_on_the_results": {"notes": ["The plasma frequency is 1.86 eV in the ab plane and 2.13 along c, with a root mean square of 1.96. On their own k-mesh, these sums have 0.31 states per eV and atom at the Fermi level.", "The resistivity times λ is 41.7 × 10⁻¹⁶ Ω m² in the ab plane and 30.8 along c, with a harmonic mean of 37.3."]}, "run_times": {"this_property": ["r²SCAN single point with band energies, 2 runs (8 atoms, 405 k-points): 19 s (bands at 64 k-points) and 24 s (bands at 150 k-points) on 4 vCPUs (Intel Xeon).", "r²SCAN single point with band energies, 3 runs (8 atoms, 405 k-points): from 10 s (bands at 364 k-points) to 24 s (bands at 320 k-points) on 16 vCPUs (Intel Xeon), summing to 46 s.", "BoltzTraP2, band interpolation and Boltzmann transport, 3 runs (8 atoms, 6 bands): from 4 s (64 irreducible k-points) to 5 s (364 irreducible k-points) on 4 vCPUs (AMD EPYC), summing to 13 s.", "Together these used 16 vCPU-minutes."]}}